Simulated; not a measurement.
{"material": "amorphous B₀.₈Ge₀.₂O₁.₆ on Si", "family": "amorphous insulators on silicon, germanium and other cubic channels", "design": {"channel": "Si", "host": "B", "guest": "Ge", "share": 0.2, "nitrogen": 0}, "what": "one periodic stack of amorphous B₀.₈Ge₀.₂O₁.₆ and Si(001), with two interfaces", "formula": "B44Ge11O104Si88", "method": "A stack is periodic, with two abrupt interfaces on Si(001), and has no native oxide, interlayer, hydrogen or fixed charge. The insulator has just enough extra anions to take the electrons of the faces' cut bonds. The insulator was melted and quenched between the faces by the learned potential PET-MAD, with every mass set to 25 u, under restraints that keep the channel whole, its back bonds free of anions, the anions apart and the film unpolarised. Then r²SCAN relaxed it for up to about eight steps at one k-point, with the channel's inner planes held, and lined up the two sides by the potentials at their atoms. The insulator's edges are medians over 6 cells of the glass alone, which PET-MAD quenched and r²SCAN relaxed. They are from PBE0 with 1/ε∞ of exact exchange, in one snapshot of PET-MAD's zero-point and 300 K vibrations. The channel's edges are HSE06's at r²SCAN's lattice, with the valence edge raised as spin–orbit coupling raises r²SCAN's. The code is our DFT code, but for the channel's lattice and spin–orbit shift and the glass's ε∞, which are VASP's.", "check_against_measurements": {"summary": "This method failed its check, against internal photoemission from one group on 12 channels and photoemission from seven groups on silicon. Between channels, a change in the insulator's conduction edge over the channel's valence edge was 0.68 eV off (root mean square), where 0.5 was allowed and predicting no change gives 0.70. A change of insulator was 0.69 eV off for electrons, against 0.64, and 0.87 for holes, against 0.92. Without silica, both were about twice as far off as predicting no change. Against internal photoemission, the conduction edges of insulators other than silica lay 0.5 eV too low on silicon, on average, and 0.5 eV too high on germanium. Barriers for holes were 0.7 eV too high on average, and Al₂O₃'s and HfO₂'s on silicon 0.9 to 2.3 eV too high. Nine of the alloy channels weren't compared, SiGe among them. The channel's gap, which the barrier for electrons subtracts, is unchecked, as are the density, the permittivity and the bonds.", "properties": {}}, "caveats": ["The potential feels no long-range field, and it sets where the ions near the interface end up, and so the interface's dipole. Melting eight pairs again in r²SCAN moved their mean barriers by up to 0.7 eV, and the standard errors leave that out.", "A stack has a gap if r²SCAN gives it over 0.3 eV at its one k-point. The others are averaged in, and the mean is unsound if they are the majority.", "By our own rule, a cell is partly crystallised if its cations' strongest Bragg peak is over half a perfect crystal's. Glassy ones have 0.15 to 0.4 of it, and some lie between.", "The hybrid's gaps of these glasses can miss those of real films by about 2 eV either way. Silica's is 9.9 eV against a measured 8.9 (Afanas'ev and Stesmans, 2000)."], "this_stack": {"electron_barrier_ev": 4.224, "hole_barrier_ev": 4.105, "r2scan_gap_at_one_k_point_ev": 0.488}, "mean_of_all_stacks": {"electron_barrier_ev": null, "hole_barrier_ev": null, "percent_with_a_gap": 40.0}, "partly_crystallised": false, "strongest_bragg_peak_of_the_cations": 0.139, "mean_atom_of_the_channel_faces": {"bonds_to_insulator_anions": 2.125, "bonds_to_insulator_cations": 0.0, "bonds_along_the_face": 0.0, "share_with_under_four_bonds": 0.0}, "largest_force_left_ev_angstrom": 0.105, "quench_ps": 14.4, "structure_from_learned_potential": {"lattice_angstrom": [[10.88, 0.0, 0.0], [0.0, 10.88, 0.0], [0.0, 0.0, 35.523]], "sites_fractional": [["Si", 0.015, 0.0309, 0.3809], ["Si", 0.2247, 0.2305, 0.3811], ["Si", 0.9835, 0.4772, 0.3807], ["Si", 0.2382, 0.8098, 0.3958], ["Si", 0.4733, 0.9675, 0.3828], ["Si", 0.774, 0.2771, 0.3835], ["Si", 0.5259, 0.5263, 0.3802], ["Si", 0.732, 0.7286, 0.381], ["Si", 0.1228, 0.371, 0.3426], ["Si", 0.3727, 0.1203, 0.3463], ["Si", 0.1229, 0.8852, 0.3451], ["Si", 0.3926, 0.6149, 0.3378], ["Si", 0.6289, 0.3773, 0.3446], ["Si", 0.8725, 0.1336, 0.344], ["Si", 0.6258, 0.8757, 0.3451], ["Si", 0.8761, 0.6225, 0.3442], ["Si", 0.9984, 0.2502, 0.3046], ["Si", 0.2511, 0.0011, 0.3059], ["Si", 0.0016, 0.7515, 0.3076], ["Si", 0.2489, 0.4988, 0.3061], ["Si", 0.4994, 0.2488, 0.3081], ["Si", 0.7503, 0.0016, 0.3071], ["Si", 0.504, 0.7558, 0.3047], ["Si", 0.7514, 0.5002, 0.3055], ["Si", 0.125, 0.125, 0.268], ["Si", 0.375, 0.375, 0.268], ["Si", 0.125, 0.625, 0.268], ["Si", 0.375, 0.875, 0.268], ["Si", 0.625, 0.125, 0.268], ["Si", 0.875, 0.375, 0.268], ["Si", 0.625, 0.625, 0.268], ["Si", 0.875, 0.875, 0.268], ["Si", 0.0, 0.0, 0.2297], ["Si", 0.25, 0.25, 0.2297], ["Si", 0.0, 0.5, 0.2297], ["Si", 0.25, 0.75, 0.2297], ["Si", 0.5, 0.0, 0.2297], ["Si", 0.75, 0.25, 0.2297], ["Si", 0.5, 0.5, 0.2297], ["Si", 0.75, 0.75, 0.2297], ["Si", 0.125, 0.375, 0.1914], ["Si", 0.375, 0.125, 0.1914], ["Si", 0.125, 0.875, 0.1914], ["Si", 0.375, 0.625, 0.1914], ["Si", 0.625, 0.375, 0.1914], ["Si", 0.875, 0.125, 0.1914], ["Si", 0.625, 0.875, 0.1914], ["Si", 0.875, 0.625, 0.1914], ["Si", 0.0, 0.25, 0.1531], ["Si", 0.25, 0.0, 0.1531], ["Si", 0.0, 0.75, 0.1531], ["Si", 0.25, 0.5, 0.1531], ["Si", 0.5, 0.25, 0.1531], ["Si", 0.75, 0.0, 0.1531], ["Si", 0.5, 0.75, 0.1531], ["Si", 0.75, 0.5, 0.1531], ["Si", 0.125, 0.125, 0.1148], ["Si", 0.375, 0.375, 0.1148], ["Si", 0.125, 0.625, 0.1148], ["Si", 0.375, 0.875, 0.1148], ["Si", 0.625, 0.125, 0.1148], ["Si", 0.875, 0.375, 0.1148], ["Si", 0.625, 0.625, 0.1148], ["Si", 0.875, 0.875, 0.1148], ["Si", 0.9979, 0.0017, 0.077], ["Si", 0.2525, 0.2468, 0.0767], ["Si", 0.0021, 0.4998, 0.0752], ["Si", 0.2487, 0.7516, 0.0738], ["Si", 0.5029, 0.9968, 0.0766], ["Si", 0.749, 0.2519, 0.0759], ["Si", 0.502, 0.4994, 0.0767], ["Si", 0.7529, 0.7471, 0.0782], ["Si", 0.1296, 0.3708, 0.038], ["Si", 0.3906, 0.1312, 0.0379], ["Si", 0.1138, 0.878, 0.0364], ["Si", 0.3768, 0.6189, 0.0375], ["Si", 0.633, 0.3831, 0.0371], ["Si", 0.8721, 0.1244, 0.0386], ["Si", 0.628, 0.8671, 0.0402], ["Si", 0.8754, 0.6292, 0.0381], ["Si", 0.0094, 0.2374, 0.0011], ["Si", 0.1881, 0.0128, 0.9903], ["Si", 0.9695, 0.7744, 0.9984], ["Si", 0.2792, 0.4669, 0.0001], ["Si", 0.4952, 0.273, 0.0005], ["Si", 0.7642, 0.9775, 0.0023], ["Si", 0.5262, 0.7232, 0.0021], ["Si", 0.7367, 0.5278, 0.9989], ["B", 0.1597, 0.0856, 0.504], ["O", 0.3967, 0.5475, 0.9258], ["O", 0.4614, 0.2176, 0.5283], ["B", 0.4781, 0.8204, 0.543], ["B", 0.6903, 0.5783, 0.6143], ["B", 0.8344, 0.2386, 0.8497], ["O", 0.5622, 0.0735, 0.7066], ["B", 0.6282, 0.1245, 0.9468], ["O", 0.6014, 0.7986, 0.5405], ["O", 0.4207, 0.5116, 0.5597], ["O", 0.8881, 0.7125, 0.6534], ["B", 0.6095, 0.7002, 0.7733], ["O", 0.2157, 0.6608, 0.9109], ["B", 0.8087, 0.5616, 0.5404], ["O", 0.5228, 0.0155, 0.4227], ["O", 0.8345, 0.0877, 0.604], ["O", 0.218, 0.5211, 0.9619], ["O", 0.2299, 0.8112, 0.5027], ["B", 0.7963, 0.822, 0.7585], ["Ge", 0.0539, 0.7064, 0.9102], ["O", 0.3988, 0.1405, 0.4619], ["O", 0.1297, 0.672, 0.4622], ["O", 0.3292, 0.5936, 0.7214], ["B", 0.2306, 0.8836, 0.8397], ["B", 0.8019, 0.9896, 0.7088], ["O", 0.2326, 0.0256, 0.6374], ["O", 0.649, 0.1194, 0.9093], ["B", 0.6197, 0.4327, 0.8724], ["O", 0.8659, 0.8788, 0.986], ["O", 0.8025, 0.7917, 0.4162], ["O", 0.6117, 0.5026, 0.6325], ["B", 0.3048, 0.4685, 0.5488], ["O", 0.2608, 0.8833, 0.7637], ["B", 0.6235, 0.3775, 0.6346], ["O", 0.8789, 0.8796, 0.5968], ["O", 0.3351, 0.9341, 0.8251], ["O", 0.0791, 0.766, 0.7578], ["O", 0.6735, 0.7992, 0.7584], ["Ge", 0.9055, 0.8699, 0.6465], ["O", 0.0077, 0.5918, 0.7919], ["O", 0.733, 0.3232, 0.6246], ["O", 0.024, 0.6131, 0.6099], ["B", 0.1281, 0.6194, 0.4274], ["B", 0.2127, 0.5862, 0.7103], ["O", 0.4503, 0.4621, 0.4133], ["O", 0.6279, 0.6272, 0.3949], ["O", 0.0491, 0.0275, 0.5012], ["O", 0.2023, 0.8967, 0.8771], ["Ge", 0.421, 0.0997, 0.7288], ["B", 0.492, 0.2091, 0.5646], ["B", 0.9573, 0.3818, 0.8833], ["O", 0.1478, 0.8234, 0.818], ["O", 0.2055, 0.8615, 0.4379], ["O", 0.7981, 0.9516, 0.6718], ["B", 0.657, 0.2099, 0.8828], ["B", 0.4929, 0.6013, 0.9073], ["O", 0.619, 0.1194, 0.4719], ["O", 0.1202, 0.1299, 0.3958], ["B", 0.2301, 0.1641, 0.8682], ["O", 0.6373, 0.6718, 0.5935], ["O", 0.9656, 0.452, 0.9157], ["O", 0.383, 0.3647, 0.988], ["O", 0.8509, 0.2803, 0.5557], ["O", 0.7812, 0.6803, 0.5418], ["O", 0.4144, 0.2566, 0.7386], ["B", 0.3432, 0.9442, 0.7861], ["Ge", 0.7496, 0.2129, 0.5899], ["O", 0.5251, 0.3104, 0.6452], ["B", 0.1877, 0.7831, 0.4683], ["O", 0.7223, 0.1835, 0.8504], ["O", 0.9441, 0.3148, 0.9675], ["O", 0.6098, 0.1671, 0.5723], ["O", 0.3203, 0.6192, 0.6331], ["O", 0.8297, 0.9996, 0.5425], ["O", 0.5517, 0.2095, 0.9628], ["O", 0.6053, 0.3215, 0.8899], ["Ge", 0.2896, 0.9735, 0.9104], ["O", 0.9074, 0.2493, 0.8192], ["O", 0.8727, 0.7534, 0.7801], ["B", 0.8655, 0.8835, 0.4343], ["B", 0.293, 0.0899, 0.6643], ["B", 0.7229, 0.1626, 0.4561], ["O", 0.3239, 0.0571, 0.0028], ["B", 0.8343, 0.3953, 0.5449], ["O", 0.4011, 0.7766, 0.5707], ["O", 0.2567, 0.0219, 0.5202], ["O", 0.6768, 0.4487, 0.8388], ["O", 0.3803, 0.847, 0.3879], ["B", 0.6108, 0.5196, 0.8124], ["O", 0.6322, 0.2733, 0.7259], ["O", 0.1665, 0.1886, 0.8411], ["O", 0.0297, 0.7138, 0.9619], ["O", 0.4404, 0.9309, 0.9162], ["O", 0.0652, 0.3524, 0.7872], ["O", 0.849, 0.8947, 0.4718], ["O", 0.2167, 0.5579, 0.5635], ["O", 0.1738, 0.6608, 0.6805], ["B", 0.47, 0.8152, 0.9293], ["B", 0.6733, 0.7182, 0.5595], ["O", 0.2206, 0.811, 0.6336], ["O", 0.8146, 0.5581, 0.6128], ["O", 0.8438, 0.9133, 0.7363], ["O", 0.2939, 0.1319, 0.8981], ["Ge", 0.0728, 0.4737, 0.587], ["O", 0.9217, 0.4936, 0.5407], ["O", 0.0997, 0.1319, 0.983], ["O", 0.2712, 0.5283, 0.7913], ["B", 0.5083, 0.0951, 0.4536], ["O", 0.3487, 0.1998, 0.6565], ["B", 0.655, 0.154, 0.7166], ["O", 0.4262, 0.0219, 0.7716], ["O", 0.0238, 0.4045, 0.8519], ["O", 0.3828, 0.3816, 0.4695], ["B", 0.4286, 0.2456, 0.6311], ["O", 0.6706, 0.6126, 0.7941], ["O", 0.2666, 0.3697, 0.5318], ["O", 0.1224, 0.5121, 0.7253], ["O", 0.0461, 0.5296, 0.4195], ["O", 0.208, 0.6613, 0.3993], ["O", 0.5824, 0.5367, 0.891], ["O", 0.3019, 0.0444, 0.7], ["O", 0.8073, 0.4835, 0.9605], ["O", 0.7265, 0.4623, 0.5396], ["O", 0.7716, 0.1091, 0.7164], ["O", 0.2001, 0.9456, 0.9499], ["B", 0.8503, 0.9888, 0.5805], ["Ge", 0.3383, 0.256, 0.4985], ["B", 0.1634, 0.8232, 0.7792], ["B", 0.3023, 0.9099, 0.5134], ["O", 0.4918, 0.4913, 0.8078], ["B", 0.2763, 0.5789, 0.9322], ["O", 0.6884, 0.0388, 0.9682], ["O", 0.6288, 0.6249, 0.9854], ["O", 0.4874, 0.6955, 0.7657], ["B", 0.9113, 0.6291, 0.6257], ["B", 0.0036, 0.3323, 0.8195], ["Ge", 0.1257, 0.4951, 0.7745], ["B", 0.9055, 0.4163, 0.9482], ["Ge", 0.8908, 0.0246, 0.4984], ["O", 0.7155, 0.2194, 0.4212], ["O", 0.8355, 0.1523, 0.4733], ["Ge", 0.3558, 0.634, 0.5864], ["O", 0.8725, 0.2886, 0.8841], ["O", 0.4273, 0.8933, 0.5162], ["O", 0.9436, 0.9612, 0.4151], ["Ge", 0.4126, 0.548, 0.7646], ["O", 0.5025, 0.7276, 0.9046], ["O", 0.4104, 0.2302, 0.5932], ["O", 0.0486, 0.9332, 0.6554], ["O", 0.2864, 0.3167, 0.4128], ["B", 0.1661, 0.9198, 0.6433], ["B", 0.519, 0.328, 0.7339], ["O", 0.5132, 0.4501, 0.7368], ["B", 0.3727, 0.384, 0.4322], ["O", 0.1846, 0.199, 0.4913], ["B", 0.9852, 0.7035, 0.777], ["B", 0.236, 0.699, 0.6505], ["O", 0.8795, 0.3783, 0.3945], ["O", 0.463, 0.7961, 0.9673]]}, "structure_after_r2scan": {"lattice_angstrom": [[10.88, 0.0, 0.0], [0.0, 10.88, 0.0], [0.0, 0.0, 35.523]], "sites_fractional": [["Si", 0.0148, 0.0323, 0.3826], ["Si", 0.226, 0.2286, 0.3819], ["Si", 0.9808, 0.4766, 0.3819], ["Si", 0.2354, 0.8118, 0.396], ["Si", 0.4733, 0.963, 0.3824], ["Si", 0.7707, 0.2808, 0.3834], ["Si", 0.5245, 0.5273, 0.3829], ["Si", 0.7316, 0.7267, 0.3811], ["Si", 0.1216, 0.3698, 0.3442], ["Si", 0.3727, 0.1186, 0.347], ["Si", 0.1202, 0.8862, 0.3451], ["Si", 0.3918, 0.6129, 0.3392], ["Si", 0.625, 0.3801, 0.3443], ["Si", 0.8709, 0.1339, 0.3449], ["Si", 0.6262, 0.8734, 0.345], ["Si", 0.8753, 0.6211, 0.3448], ["Si", 0.9981, 0.2501, 0.3052], ["Si", 0.251, 0.0011, 0.3061], ["Si", 0.0002, 0.7504, 0.3077], ["Si", 0.2466, 0.4974, 0.3068], ["Si", 0.4978, 0.2478, 0.3081], ["Si", 0.7504, 0.0012, 0.3072], ["Si", 0.5028, 0.7543, 0.3052], ["Si", 0.7509, 0.5005, 0.3054], ["Si", 0.125, 0.125, 0.268], ["Si", 0.375, 0.375, 0.268], ["Si", 0.125, 0.625, 0.268], ["Si", 0.375, 0.875, 0.268], ["Si", 0.625, 0.125, 0.268], ["Si", 0.875, 0.375, 0.268], ["Si", 0.625, 0.625, 0.268], ["Si", 0.875, 0.875, 0.268], ["Si", 0.0, 0.0, 0.2297], ["Si", 0.25, 0.25, 0.2297], ["Si", 0.0, 0.5, 0.2297], ["Si", 0.25, 0.75, 0.2297], ["Si", 0.5, 0.0, 0.2297], ["Si", 0.75, 0.25, 0.2297], ["Si", 0.5, 0.5, 0.2297], ["Si", 0.75, 0.75, 0.2297], ["Si", 0.125, 0.375, 0.1914], ["Si", 0.375, 0.125, 0.1914], ["Si", 0.125, 0.875, 0.1914], ["Si", 0.375, 0.625, 0.1914], ["Si", 0.625, 0.375, 0.1914], ["Si", 0.875, 0.125, 0.1914], ["Si", 0.625, 0.875, 0.1914], ["Si", 0.875, 0.625, 0.1914], ["Si", 0.0, 0.25, 0.1531], ["Si", 0.25, 0.0, 0.1531], ["Si", 0.0, 0.75, 0.1531], ["Si", 0.25, 0.5, 0.1531], ["Si", 0.5, 0.25, 0.1531], ["Si", 0.75, 0.0, 0.1531], ["Si", 0.5, 0.75, 0.1531], ["Si", 0.75, 0.5, 0.1531], ["Si", 0.125, 0.125, 0.1148], ["Si", 0.375, 0.375, 0.1148], ["Si", 0.125, 0.625, 0.1148], ["Si", 0.375, 0.875, 0.1148], ["Si", 0.625, 0.125, 0.1148], ["Si", 0.875, 0.375, 0.1148], ["Si", 0.625, 0.625, 0.1148], ["Si", 0.875, 0.875, 0.1148], ["Si", 0.9969, 0.0019, 0.0772], ["Si", 0.2524, 0.2455, 0.077], ["Si", 0.0012, 0.5004, 0.0759], ["Si", 0.2486, 0.7512, 0.0743], ["Si", 0.5028, 0.9967, 0.0771], ["Si", 0.7486, 0.2519, 0.0764], ["Si", 0.4999, 0.5014, 0.0767], ["Si", 0.7516, 0.7483, 0.0781], ["Si", 0.1282, 0.3715, 0.0394], ["Si", 0.3899, 0.1295, 0.0389], ["Si", 0.1124, 0.8749, 0.0377], ["Si", 0.3752, 0.6215, 0.0366], ["Si", 0.631, 0.3827, 0.0382], ["Si", 0.8708, 0.1257, 0.0387], ["Si", 0.6267, 0.8691, 0.0399], ["Si", 0.8758, 0.6297, 0.0388], ["Si", 0.0116, 0.2374, 0.0024], ["Si", 0.1885, 0.0102, 0.9931], ["Si", 0.9678, 0.7738, 0.9987], ["Si", 0.2759, 0.4658, 0.0011], ["Si", 0.4925, 0.2731, 0.0022], ["Si", 0.7637, 0.9795, 0.0024], ["Si", 0.5275, 0.7242, 0.0015], ["Si", 0.736, 0.5264, 0.0013], ["B", 0.1454, 0.0812, 0.5012], ["O", 0.3714, 0.5335, 0.9225], ["O", 0.4505, 0.1971, 0.5276], ["B", 0.4728, 0.8154, 0.5456], ["B", 0.6932, 0.5993, 0.6143], ["B", 0.8174, 0.2496, 0.8492], ["O", 0.5544, 0.0748, 0.7222], ["B", 0.6243, 0.1251, 0.9474], ["O", 0.5976, 0.809, 0.5414], ["O", 0.41, 0.4719, 0.5629], ["O", 0.8988, 0.732, 0.6485], ["B", 0.5891, 0.7084, 0.7739], ["O", 0.1818, 0.6315, 0.9078], ["B", 0.8025, 0.5822, 0.5384], ["O", 0.5274, 0.0067, 0.4224], ["O", 0.838, 0.1145, 0.601], ["O", 0.2049, 0.5134, 0.9637], ["O", 0.2318, 0.8143, 0.5027], ["B", 0.7725, 0.8326, 0.7563], ["Ge", 0.0242, 0.687, 0.9098], ["O", 0.3918, 0.1217, 0.4611], ["O", 0.1286, 0.6759, 0.4628], ["O", 0.311, 0.6062, 0.7205], ["B", 0.1927, 0.8838, 0.8435], ["B", 0.794, 0.0054, 0.7054], ["O", 0.2686, 0.0095, 0.6417], ["O", 0.6374, 0.1211, 0.9095], ["B", 0.598, 0.4311, 0.8698], ["O", 0.8661, 0.8806, 0.9872], ["O", 0.8049, 0.7914, 0.4155], ["O", 0.6023, 0.524, 0.6265], ["B", 0.2945, 0.4385, 0.5492], ["O", 0.2334, 0.9086, 0.7686], ["B", 0.6053, 0.3975, 0.6264], ["O", 0.9025, 0.9091, 0.5946], ["O", 0.2923, 0.9506, 0.8319], ["O", 0.0627, 0.7792, 0.7569], ["O", 0.6503, 0.8091, 0.7591], ["Ge", 0.9247, 0.8887, 0.6438], ["O", 0.988, 0.5998, 0.7879], ["O", 0.7129, 0.3394, 0.6168], ["O", 0.0233, 0.6185, 0.6046], ["B", 0.1252, 0.6223, 0.428], ["B", 0.1965, 0.589, 0.7085], ["O", 0.4556, 0.4648, 0.4178], ["O", 0.6276, 0.6277, 0.3969], ["O", 0.0357, 0.0217, 0.4995], ["O", 0.1684, 0.882, 0.8815], ["Ge", 0.408, 0.1162, 0.7379], ["B", 0.48, 0.187, 0.5638], ["B", 0.941, 0.3927, 0.8828], ["O", 0.1161, 0.8263, 0.8193], ["O", 0.2038, 0.8652, 0.4381], ["O", 0.8171, 0.9693, 0.6688], ["B", 0.6423, 0.2112, 0.8826], ["B", 0.4627, 0.5936, 0.9037], ["O", 0.6127, 0.1212, 0.4711], ["O", 0.1209, 0.1296, 0.3975], ["B", 0.1943, 0.1633, 0.8729], ["O", 0.6546, 0.7068, 0.5971], ["O", 0.9588, 0.4547, 0.9165], ["O", 0.3809, 0.3649, 0.9893], ["O", 0.8202, 0.2951, 0.5472], ["O", 0.7869, 0.7018, 0.5432], ["O", 0.4049, 0.2751, 0.7426], ["B", 0.3066, 0.9704, 0.7935], ["Ge", 0.7354, 0.2231, 0.5843], ["O", 0.5005, 0.3386, 0.6347], ["B", 0.1872, 0.787, 0.4685], ["O", 0.7098, 0.1869, 0.8506], ["O", 0.952, 0.3125, 0.9672], ["O", 0.6005, 0.153, 0.572], ["O", 0.3065, 0.6005, 0.6319], ["O", 0.82, 0.0169, 0.5417], ["O", 0.5508, 0.2093, 0.965], ["O", 0.5875, 0.322, 0.8891], ["Ge", 0.2661, 0.9644, 0.9112], ["O", 0.8886, 0.2637, 0.8184], ["O", 0.8526, 0.7602, 0.7756], ["B", 0.8597, 0.8865, 0.4342], ["B", 0.3138, 0.0838, 0.669], ["B", 0.7144, 0.1674, 0.4546], ["O", 0.3268, 0.0522, 0.0038], ["B", 0.8119, 0.4137, 0.5397], ["O", 0.4045, 0.739, 0.5678], ["O", 0.2387, 0.0252, 0.5219], ["O", 0.6561, 0.4459, 0.8363], ["O", 0.3792, 0.8439, 0.3883], ["B", 0.5921, 0.5205, 0.8103], ["O", 0.6164, 0.2878, 0.7212], ["O", 0.1245, 0.1961, 0.8481], ["O", 0.0213, 0.7089, 0.9619], ["O", 0.4186, 0.9262, 0.9154], ["O", 0.0535, 0.3616, 0.7876], ["O", 0.8298, 0.9021, 0.4709], ["O", 0.211, 0.5363, 0.5614], ["O", 0.1581, 0.6564, 0.677], ["B", 0.4528, 0.8109, 0.9277], ["B", 0.679, 0.7409, 0.5612], ["O", 0.2254, 0.8022, 0.6313], ["O", 0.8148, 0.5675, 0.6146], ["O", 0.8138, 0.9277, 0.7345], ["O", 0.2636, 0.1235, 0.9005], ["Ge", 0.0562, 0.472, 0.5833], ["O", 0.9081, 0.5044, 0.5366], ["O", 0.104, 0.1318, 0.9859], ["O", 0.2541, 0.541, 0.7903], ["B", 0.5053, 0.0865, 0.4528], ["O", 0.3798, 0.1875, 0.6602], ["B", 0.6422, 0.165, 0.7184], ["O", 0.3884, 0.0555, 0.7828], ["O", 0.0029, 0.4209, 0.851], ["O", 0.3844, 0.366, 0.471], ["B", 0.4276, 0.2387, 0.6288], ["O", 0.6512, 0.6191, 0.7941], ["O", 0.253, 0.3427, 0.5313], ["O", 0.1089, 0.5131, 0.724], ["O", 0.0417, 0.5333, 0.4205], ["O", 0.2054, 0.6631, 0.4], ["O", 0.5557, 0.5361, 0.8867], ["O", 0.3002, 0.0559, 0.706], ["O", 0.8069, 0.4762, 0.9637], ["O", 0.7107, 0.4916, 0.5371], ["O", 0.7577, 0.1254, 0.7098], ["O", 0.193, 0.9364, 0.9537], ["B", 0.8567, 0.0128, 0.5788], ["Ge", 0.3297, 0.2364, 0.4968], ["B", 0.1386, 0.8371, 0.7808], ["B", 0.293, 0.9152, 0.517], ["O", 0.4747, 0.4895, 0.8043], ["B", 0.2511, 0.562, 0.9305], ["O", 0.6908, 0.0407, 0.9676], ["O", 0.6302, 0.6237, 0.9868], ["O", 0.4664, 0.7043, 0.7673], ["B", 0.9151, 0.6419, 0.6226], ["B", 0.9855, 0.3461, 0.819], ["Ge", 0.1102, 0.5041, 0.7733], ["B", 0.9051, 0.4135, 0.9496], ["Ge", 0.878, 0.0308, 0.4967], ["O", 0.7024, 0.2266, 0.4203], ["O", 0.8284, 0.1588, 0.4708], ["Ge", 0.3503, 0.6042, 0.5857], ["O", 0.8539, 0.3022, 0.8835], ["O", 0.4139, 0.9056, 0.5266], ["O", 0.9443, 0.963, 0.4171], ["Ge", 0.3951, 0.5567, 0.7628], ["O", 0.465, 0.7201, 0.9026], ["O", 0.3994, 0.1994, 0.5932], ["O", 0.0699, 0.9421, 0.6551], ["O", 0.2938, 0.3165, 0.4121], ["B", 0.1861, 0.915, 0.6437], ["B", 0.5069, 0.3445, 0.7323], ["O", 0.4991, 0.4669, 0.7329], ["B", 0.3776, 0.3793, 0.4338], ["O", 0.1748, 0.1881, 0.4848], ["B", 0.9665, 0.7124, 0.7733], ["B", 0.2279, 0.6887, 0.6477], ["O", 0.8761, 0.3792, 0.3965], ["O", 0.4716, 0.7961, 0.9655]]}, "definitions": "The barrier for holes is the channel's valence edge less the insulator's, and that for electrons is the insulator's conduction edge less the channel's. By our own rule, the glass's valence edge passes over one filled level for every 20 anions, which in oxides usually puts it 0.2 to 0.7 eV under the highest, and with nitrogen can put it further. Its conduction edge passes over up to as many empty levels that are spread over fewer than ten atoms.", "notes_on_the_results": {"why_null": "Most of this design's stacks have no gap, so charge can cross their interfaces and pin the line-up. The mean barriers are left null, as are those of each stack with no gap."}, "run_times": ["r²SCAN and HSE06 on the channel's crystal in our DFT code (8 atoms): 26 s on 16 vCPUs (Intel Xeon).", "melt, quench and vibrations of the glass with PET-MAD, 6 runs (130 atoms): 2,185 to 4,788 s each on 4 vCPUs (AMD EPYC, Intel Xeon).", "r²SCAN relaxation of the glass in our DFT code, 6 runs (130 atoms): 280 to 979 s each on 16 vCPUs (AMD EPYC, Intel Xeon).", "levels of the glass in our DFT code, once with HSE06 and twice with dielectric-dependent PBE0, 6 runs (130 atoms): 328 to 1,250 s each on 16 vCPUs (AMD EPYC, Intel Xeon).", "melt and quench of the insulator on the channel with PET-MAD, 10 runs (247 atoms): 1,044 to 1,626 s each on 16 vCPUs (AMD EPYC).", "r²SCAN relaxation of the stack in our DFT code, 10 runs (247 atoms): 166 to 711 s each on 16 vCPUs (AMD EPYC, Intel Xeon)."]}